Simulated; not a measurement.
{"kind": "a ferroelectric domain wall in a random alloy", "material": "Ga₀.₆₃₀Sc₀.₃₇₀N", "phase": "wurtzite (P6₃mc), whose non-polar parent has flat hexagonal layers. That phase is assumed, and needn't be the stable one, nor switch in practice", "condition": "on its own relaxed lattice", "wall": "180° wall on (10-10), the zigzag inversion boundary IDB*", "method": "Plane-wave PAW DFT at 0 K, with no applied field and no zero-point energy, in the DFT code, whose builds are named with the runs below. The main method is r²SCAN+rVV10, on whose forces the structures were relaxed. The periodic cell has 216 sites and two walls, and is 26 Å long. It holds one random arrangement (number 1), with the guests spread evenly over the planes, and its lattice is the single domain's, relaxed in the host's shape. The wall's energy is the mean of four walls, from two cells in which the domains have changed places, so that the alloy's local preference for either domain cancels. One wall was then put at four places, 2.9 Å apart, which climbing elastic bands join, with the wall held flat, so that all the rows of atoms in one plane reverse together. A wall that moves row by row meets lower barriers. The learned potential PET-MAD proposed starts and steps. It relaxed 6 shaken copies of each single domain, 11 of each place of the wall and several starting paths for each band, and DFT tried the lowest. A copy of a single domain in which a row had reversed wasn't counted, though in a rich alloy one can be lower. The values in r²SCAN, PBEsol, LDA and HSE06 are single points on the main method's structures, stretched as each one's lattice of the pure host is, which tend to agree better than separate relaxations would. In a rich alloy the pure host's stretch leaves the other methods under stress. The DFT code's energies are on a shifted 2×2×1 k-mesh, at a cutoff of 540 eV (510 in HSE06). Its search for lower electronic states was on for each of those points, which were closed shells, without spin.", "numerical_checks": "One arrangement in a small cell is only a sample. Along one series of AlScN the wall's energy strayed from a smooth trend by up to about 20%. Barriers hold only for the cell that is named, since in AlN eight lone defects' effects on one changed by 100% of their mean size, on average, in a cell of twice the area.", "series": ["The 180° wall on (10-10), the zigzag inversion boundary IDB*, in GaN alloyed with Sc, in arrangement 1, changing the share of its Ga that is replaced", "The 180° wall on (10-10), the zigzag inversion boundary IDB*, in GaN with about 38% of its Ga replaced, in arrangement 1, changing the guests"], "lab_check": "No measured barrier or binding energy was found, nor any directly measured wall energy, so those are unchecked. The main method met five of six marks on walls' structure and gap, which were set beforehand. At GaN's (10-10) wall one domain's Ga layers lie 7.5 pm along c from the other's N layers, against a measured 8 ± 1 (7% less), and the wall expands by 4.7 pm, against 0 ± 4, which is the miss (1.7% of the planes' spacing; Labat et al., doi:10.1021/acsnano.5b03857). That plane is lower than (11-20), as is seen. The gap there is unchanged within 0.4%, where luminescence suggests a fall of 0.55% (arXiv:1607.04036). That met its mark only barely, so small changes of a gap shouldn't be trusted. In GaN with 31% Sc, the steps between facing columns are 2% larger for the metals, and 15% smaller for N, than those imaged in a film that its authors modelled at that share (arXiv:2312.08645).", "wall_energy_mJ_per_m2": {"r²SCAN+rVV10": 200, "r²SCAN": 188, "PBEsol": 181, "LDA": 196, "HSE06": 180}, "mean_barrier_of_the_three_steps_in_both_directions_mJ_per_m2": {"r²SCAN+rVV10": 307, "r²SCAN": 305, "PBEsol": 284, "LDA": 301, "HSE06": 305}, "agreement": "The methods agree on the sign of the wall's energy, and span 10% of the largest value. The methods agree on the sign of the mean barrier to one step of the wall, and span 7% of the largest value.", "frame": "The wall lies in the xy plane, with the domain A above it and B below, and a step moves it upwards, so that B grows. From the non-polar parent, A's cations are shifted against its anions towards +x, and B's towards −x, and at a 90° wall both towards +z as well. A row is a line of atoms along x.", "steps": [{"band": 1, "cations_in_the_rows_that_reverse": {"Ga": 8, "Sc": 4}, "barrier_upwards_and_downwards_eV": {"r²SCAN+rVV10": [2.028, 2.477], "r²SCAN": [2.04, 2.47], "PBEsol": [1.889, 2.289], "LDA": [1.952, 2.393], "HSE06": [2.056, 2.463]}}, {"band": 2, "cations_in_the_rows_that_reverse": {"Ga": 7, "Sc": 5}, "barrier_upwards_and_downwards_eV": {"r²SCAN+rVV10": [1.651, 1.522], "r²SCAN": [1.655, 1.528], "PBEsol": [1.552, 1.421], "LDA": [1.598, 1.465], "HSE06": [1.649, 1.535]}}, {"band": 3, "cations_in_the_rows_that_reverse": {"Ga": 8, "Sc": 4}, "barrier_upwards_and_downwards_eV": {"r²SCAN+rVV10": [2.009, 2.151], "r²SCAN": [2.0, 2.129], "PBEsol": [1.848, 1.986], "LDA": [1.948, 2.111], "HSE06": [1.997, 2.114]}}], "in_r²SCAN+rVV10": {"lattice_Å": {"a": 3.316, "c": 5.179}, "shift_between_the_domains_as_a_share_of_the_pure_host's": 0.906, "wall's_area_in_the_cell_Å2": 103.0, "pure_host's_wall_energy_mJ_per_m2": 343, "bonds_and_charges": {"about": "An ion's neighbours are the counter-ions within 1.27 times the mean of its three shortest bonds.", "in_a_single_domain": {"Ga": {"ions_by_number_of_neighbours": {"4": 68}, "shortest_mean_longest_bond_Å": [1.909, 1.963, 2.06], "least_and_most_Bader_charge": [1.61, 1.66]}, "N": {"least_and_most_Bader_charge": [-1.83, -1.65]}, "Sc": {"ions_by_number_of_neighbours": {"4": 40}, "shortest_mean_longest_bond_Å": [2.033, 2.079, 2.145], "least_and_most_Bader_charge": [1.87, 1.92]}}, "within_2.9_Å_of_the_walls": {"Ga": {"ions_by_number_of_neighbours": {"4": 30}, "shortest_mean_longest_bond_Å": [1.894, 1.959, 2.107], "least_and_most_Bader_charge": [1.61, 1.67]}, "N": {"least_and_most_Bader_charge": [-1.82, -1.65]}, "Sc": {"ions_by_number_of_neighbours": {"4": 18}, "shortest_mean_longest_bond_Å": [2.013, 2.077, 2.183], "least_and_most_Bader_charge": [1.87, 1.92]}}}}, "gap_on_the_k-mesh,_which_misses_Γ,_in_a_single_domain_and_with_the_walls_eV": {"r²SCAN+rVV10": [3.56, 3.45], "HSE06": [4.37, 4.25]}, "structure_in_r²SCAN+rVV10": {"about": "The atoms within 2.9 Å of the plane where the domains were joined, in Å.", "cell": [[10.359, 0.0, 0.0], [0.0, 9.948, 0.0], [-0.07, 1.66, 25.9]], "atoms": ["Ga -0.374 6.546 -1.938", "N 2.908 6.718 -1.930", "Ga -0.377 -0.035 -1.930", "N 2.829 -0.153 -2.003", "Ga -0.381 3.390 -1.930", "N 2.939 3.357 -2.043", "Ga 4.863 6.602 -1.921", "N 8.044 6.470 -2.002", "Sc 4.933 -0.038 -1.917", "N 8.020 0.085 -1.843", "Ga 4.866 3.363 -1.920", "N 8.029 3.335 -1.944", "Ga 2.211 8.253 -1.036", "N 0.142 8.244 -0.970", "Sc 2.246 1.640 -1.139", "N 0.170 1.667 -1.187", "Sc 2.336 5.008 -0.973", "N 0.212 4.973 -0.946", "Sc 7.625 8.233 -0.938", "N 5.536 8.168 -1.022", "Ga 7.474 1.729 -1.010", "N 5.470 1.759 -0.952", "Ga 7.389 4.921 -1.044", "N 5.373 4.981 -0.984", "Ga 0.342 8.240 1.023", "N 2.385 8.226 0.922", "Sc 0.009 1.681 0.909", "N 2.104 1.693 0.890", "Ga 0.327 5.047 1.027", "N 2.294 5.059 1.077", "Sc 5.347 8.312 1.031", "N 7.432 8.372 1.125", "Ga 5.584 1.724 0.994", "N 7.691 1.693 0.978", "Ga 5.481 4.922 0.976", "N 7.465 4.867 0.903", "Sc 2.777 10.031 1.916", "N -0.267 9.824 1.974", "Sc 2.816 3.294 1.929", "N -0.264 3.470 1.977", "Ga 2.941 6.624 1.924", "N -0.262 6.657 1.937", "Ga 8.099 9.967 1.955", "N 4.872 10.151 1.947", "Ga 8.128 3.372 1.925", "N 4.908 3.302 1.832", "Sc 8.016 6.576 1.935", "N 4.916 6.501 1.960"]}, "run_times": ["r²SCAN+rVV10 relaxation of the unit cell, with starts or steps proposed by the learned potential PET-MAD, and its Berry phases (4 atoms): 25 s on 8 vCPUs (AMD EPYC).", "r²SCAN+rVV10 relaxations and elastic bands of a clean wall in the DFT code, with starts or steps proposed by the learned potential PET-MAD (36 atoms): 317 s on 8 vCPUs (AMD EPYC).", "r²SCAN+rVV10 single points, with a search for lower electronic states (36 atoms): 57 s on 8 vCPUs (AMD EPYC).", "r²SCAN+rVV10 relaxations of the alloy's two single domains, in the DFT code, with starts or steps proposed by the learned potential PET-MAD (216 atoms): 291 s on 16 vCPUs (AMD EPYC).", "r²SCAN+rVV10 relaxations of the alloy with the wall at one place, in the DFT code, with starts or steps proposed by the learned potential PET-MAD, 5 runs (216 atoms): 186 to 323 s each on 16 vCPUs (AMD EPYC).", "r²SCAN+rVV10 elastic bands of one step of the wall, in the DFT code, with starts or steps proposed by the learned potential PET-MAD, 3 runs (216 atoms): 1,136 to 2,543 s each on 16 vCPUs (AMD EPYC).", "r²SCAN+rVV10 single points, with a search for lower electronic states (216 atoms): 2,560 s on 16 vCPUs (AMD EPYC).", "r²SCAN relaxation of the unit cell, with starts or steps proposed by the learned potential PET-MAD, and its Berry phases (4 atoms): 25 s on 8 vCPUs (AMD EPYC).", "r²SCAN single points, with a search for lower electronic states (216 atoms): 1,665 s on 16 vCPUs (AMD EPYC).", "PBEsol relaxation of the unit cell, with starts or steps proposed by the learned potential PET-MAD, and its Berry phases (4 atoms): 22 s on 8 vCPUs (AMD EPYC).", "PBEsol single points, with a search for lower electronic states (216 atoms): 573 s on 16 vCPUs (AMD EPYC).", "LDA relaxation of the unit cell, with starts or steps proposed by the learned potential PET-MAD, and its Berry phases (4 atoms): 28 s on 8 vCPUs (AMD EPYC).", "LDA single points, with a search for lower electronic states (216 atoms): 412 s on 16 vCPUs (AMD EPYC).", "HSE06 relaxation of the unit cell, with starts or steps proposed by the learned potential PET-MAD (4 atoms): 28 s on 8 vCPUs (AMD EPYC).", "HSE06 single points, with a search for lower electronic states (216 atoms): 232 s on one H200."]}